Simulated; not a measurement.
{"reaction": "InMe2(OSiH3) → InMe(OSiH3) + Me", "what": "Loss of Me from dimethyl(siloxo)indium as a radical, in the gas", "ligands": {"Me": "methyl", "OSiH3": "siloxo"}, "about": "Each species is calculated as one uncharged molecule in vacuum, in its lowest form found, whatever its form in a real solid, liquid or vapour. Molecules are chosen to fill series, and some have never been made.", "series": ["Loss of Me from MMe2(OSiH3) as a radical, in the gas", "Loss of Me from InMe2Z as a radical, in the gas"], "method": {"program": "Our DFT code, in Gaussian basis sets, with all electrons and scalar relativity (X2C).", "structures": "Shapes, conformers and spins were searched with the learned potential OrbMol-v2. The lowest few of each spin were then relaxed in PBE0-D3(BJ), which also gave the harmonic vibrations. That used x2c-TZVPPall on C and H, and the energies' basis on other atoms.", "energies": "Single points on those structures, each with a search for lower electronic states, in x2c-TZVPPall (quadruple zeta from K on) with added diffuse functions, and with no counterpoise correction. Open shells are unrestricted, and so is a singlet where that lowers it. Each species has the spin that is lowest in ωB97M-V, which is the main method. ωB97M(2) is a double hybrid.", "CCSD(T)": "On restricted Hartree–Fock orbitals, in x2c-TZVPPall, plus MP2's change on going to x2c-QZVPPall with added diffuse functions. Hf to Hg instead have cc-pwCVTZ-PP and cc-pwCVQZ-PP, with core potentials. The valence is correlated, with any shells just under it, and the rest is frozen. It isn't extrapolated to a complete basis.", "ωB97M-V in PySCF": "A repeat in a second code, PySCF, on the same structures, in def2-TZVPPD, which has core potentials beyond Kr and otherwise no relativity.", "thermal_terms": "An ideal gas at 1 bar, of rigid rotors with PBE0-D3(BJ)'s unscaled harmonic vibrations. The entropy of modes under about 100 cm⁻¹ is damped by Grimme's formula. Only one conformer counts, so entropies and free energies of floppy molecules are rough. All the methods share these terms, and the spin–orbit shift.", "charges_and_bond_orders": "Intrinsic charges and spin populations come from our DFT code's own form of intrinsic atomic orbitals, and bond orders are Wiberg–Mayer indices in similar orbitals.", "spin_orbit_coupling": "Its shift is that of self-consistent two-component PBE0, in a triple-zeta basis with spin–orbit core potentials on heavy atoms. A light degenerate radical has its first-order lowering instead, and a free F, Cl or Br atom has its hydride's shift plus that lowering (an atom's from our DFT code's built-in PBE atom)."}, "check_against_measurements": "This reaction counts as unchecked, as the check had too few cases like it. On 36 measured main-group bond enthalpies (nearly all to H, halogens or alkyls, and none of them to Ga or In), ωB97M-V is off by a mean of 10 kJ/mol (3.1%), and passes the marks that were set beforehand.", "check_of_the_search": "Of 139 random reactions that were searched again, with 2.5 times the effort and other random starts, 0 of 263 species and 2 of 32 saddles came out over 4 kJ/mol lower. The largest fall in a barrier was 41 kJ/mol (13%). The reaction enthalpies moved by a mean of 0.1 kJ/mol (0.04%). That leaves out 1 whose repeat hadn't ended.", "products_less_reactants": {"enthalpy_at_298_K_kJ_per_mol": {"ωB97M-V": 265.9, "PBE0-D3(BJ)": 252.2, "r²SCAN-D4": 233.7, "ωB97M(2)": 265.4, "CCSD(T)": 260.6, "ωB97M-V in PySCF": 265.4}, "agreement": "The 6 values agree on its sign. They span 32 kJ/mol, or 12% of ωB97M-V's.", "its_parts_kJ_per_mol": {"ωB97M-V electronic energy": 279.7, "spin–orbit shift": 0.2, "PBE0-D3(BJ) zero-point energy": -17.8, "heating to 298 K": 3.9}, "PBE0-D3(BJ)_entropy_at_298_K_J_per_mol_K": 151, "ωB97M-V_Gibbs_energy_at_1_bar_kJ_per_mol": {"298 K": 221, "500 K": 189, "700 K": 157}, "D3(BJ)_dispersion's_part_of_PBE0's_value_kJ_per_mol": 5.8}, "the_broken_bond_in_PBE0-D3(BJ)": {"ligand": "Me", "distances_Å": {"In–C": 2.136}, "bond_order": 0.86, "relaxed_force_constant_N_per_m": 198, "ligand's_intrinsic_charge_e": -0.28, "ligand's_Bader_charge_e": -0.34, "electronic_energy_to_part_the_unrelaxed_fragments_kJ_per_mol": 300, "their_relaxation_afterwards_kJ_per_mol": {"the rest": -4, "the ligand": -31}}, "ceilings_on_the_rate": {"method": "A rough ceiling, as no path was searched: the equilibrium constant, times the rate at which the two products would rejoin if every collision of hard spheres 5 Å across did so, and at most kT/h. A barrier to rejoining, a change of spin or the need to line up makes the real rate lower, perhaps by powers of ten. It's the forward rate alone, in the high-pressure limit, so a small molecule at a reactor's pressure can be far slower, and a surface far faster. The rates aren't checked against measurements, and an error of 10 kJ/mol changes one 8-fold at 300 °C. The methods share their entropies, whose error can be tenfold too, and isn't in the spread.", "200 °C": {"log10_of_the_rate_per_s": {"ωB97M-V": -11.3, "PBE0-D3(BJ)": -9.8, "r²SCAN-D4": -7.7, "ωB97M(2)": -11.2, "CCSD(T)": -10.7}, "spread_across_methods_in_powers_of_ten": 3.6, "in_ωB97M-V": {"set_by": "the products' parting", "ΔH_kJ_per_mol": 266, "log10_of_the_prefactor_of_exp(−ΔH/RT)_per_s": 18.1}}, "300 °C": {"log10_of_the_rate_per_s": {"ωB97M-V": -6.2, "PBE0-D3(BJ)": -4.9, "r²SCAN-D4": -3.2, "ωB97M(2)": -6.1, "CCSD(T)": -5.7}, "spread_across_methods_in_powers_of_ten": 2.9, "in_ωB97M-V": {"set_by": "the products' parting", "ΔH_kJ_per_mol": 265, "log10_of_the_prefactor_of_exp(−ΔH/RT)_per_s": 18.0}}, "400 °C": {"log10_of_the_rate_per_s": {"ωB97M-V": -2.6, "PBE0-D3(BJ)": -1.5, "r²SCAN-D4": -0.1, "ωB97M(2)": -2.5, "CCSD(T)": -2.1}, "spread_across_methods_in_powers_of_ten": 2.5, "in_ωB97M-V": {"set_by": "the products' parting", "ΔH_kJ_per_mol": 265, "log10_of_the_prefactor_of_exp(−ΔH/RT)_per_s": 18.0}}}, "species": [{"species": "InMe2(OSiH3)", "name": "dimethyl(siloxo)indium", "formula": "C2H9InOSi", "spin": "singlet", "starts_relaxed": {"by the learned potential": 24, "by DFT, until clearly higher": 3}, "in_PBE0-D3(BJ)": {"bonds_to_the_centre": [{"ligand": "Me", "count": 2, "distances_Å": {"In–C": 2.131}, "bond_order": 0.87, "relaxed_force_constant_N_per_m": 203, "ligand's_intrinsic_charge_e": -0.28}, {"ligand": "OSiH3", "count": 1, "distances_Å": {"In–O": 2.017}, "bond_order": 0.69, "relaxed_force_constant_N_per_m": 246, "ligand's_intrinsic_charge_e": -0.56}], "angles_degrees": {"C–In–C": [143], "C–In–O": [107, 110]}, "centre's_charge_e": {"intrinsic": 1.13, "Bader": 1.41}, "dipole_moment_D": 3.61, "highest_filled_level_eV": -7.54, "orbital_gap_eV": 6.49, "zero_point_energy_kJ_per_mol": 261.5, "entropy_at_298_K_J_per_mol_K": 436, "strongest_harmonic_infrared_bands_[cm⁻¹,km/mol]": [[990, 151], [1006, 520], [2147, 158], [2176, 183], [2186, 149]], "atoms_Å": "In 0.000 0.000 0.000; C -0.170 -0.940 1.905; H -0.984 -1.665 1.864; H 0.748 -1.441 2.205; H -0.428 -0.181 2.645; C 1.358 0.320 -1.618; H 1.490 1.393 -1.759; H 0.923 -0.089 -2.530; H 2.325 -0.144 -1.437; Si -2.425 1.793 -1.555; O -1.765 0.899 -0.382; H -2.897 3.107 -1.033; H -1.455 2.080 -2.658; H -3.595 1.103 -2.171"}}, {"species": "InMe(OSiH3)", "name": "methyl(siloxo)indium", "formula": "CH6InOSi", "spin": "doublet", "⟨S²⟩_in_ωB97M-V": 0.758, "starts_relaxed": {"by the learned potential": 24, "by DFT, until clearly higher": 3}, "in_PBE0-D3(BJ)": {"bonds_to_the_centre": [{"ligand": "Me", "count": 1, "distances_Å": {"In–C": 2.211}, "bond_order": 0.88, "relaxed_force_constant_N_per_m": 124, "ligand's_intrinsic_charge_e": -0.22}, {"ligand": "OSiH3", "count": 1, "distances_Å": {"In–O": 2.016}, "bond_order": 0.75, "relaxed_force_constant_N_per_m": 242, "ligand's_intrinsic_charge_e": -0.55}], "angles_degrees": {"C–In–O": [109]}, "centre's_charge_e": {"intrinsic": 0.77, "Bader": 0.98}, "centre's_intrinsic_spin_population": 0.62, "dipole_moment_D": 3.18, "highest_filled_level_eV": -5.93, "orbital_gap_eV": 2.79, "zero_point_energy_kJ_per_mol": 165.4, "entropy_at_298_K_J_per_mol_K": 393, "strongest_harmonic_infrared_bands_[cm⁻¹,km/mol]": [[985, 553], [994, 311], [2162, 160], [2181, 173], [2190, 156]], "atoms_Å": "In 0.000 0.000 0.000; C 1.077 1.551 -1.150; H 1.223 2.387 -0.467; H 2.033 1.111 -1.429; H 0.503 1.848 -2.023; Si 1.147 -1.621 2.807; O 1.141 -0.598 1.551; H -0.028 -2.545 2.788; H 1.110 -0.883 4.102; H 2.377 -2.463 2.796"}}, {"species": "Me", "name": "methyl radical", "formula": "CH3", "smiles": "[CH3]", "spin": "doublet", "⟨S²⟩_in_ωB97M-V": 0.753}], "run_times": ["search over shapes, conformers and spins, with the learned potential OrbMol-v2, 3 runs (4 to 14 atoms): 14 to 80 s each on 4 vCPUs (AMD EPYC).", "PBE0-D3(BJ) relaxations and vibrations, in our DFT code (14 atoms): 235 s on 8 vCPUs (AMD EPYC).", "single points in four functionals, with PBE0's charges and bond orders, in our DFT code (14 atoms): 91 s on 8 vCPUs (AMD EPYC).", "PBE0-D3(BJ) relaxations and vibrations, in our DFT code, 2 runs (4 to 10 atoms): 14 to 288 s each on 4 vCPUs (AMD EPYC, Intel Xeon).", "single points in four functionals, with PBE0's charges and bond orders, in our DFT code, 2 runs (4 to 10 atoms): 15 to 106 s each on 4 vCPUs (AMD EPYC).", "PBE0 single points without and with spin–orbit coupling, in our DFT code, 3 runs (4 to 14 atoms): 3 to 50 s each on 4 vCPUs (AMD EPYC).", "CCSD(T) in a triple-zeta basis, and MP2 in a quadruple-zeta one, in our DFT code, 2 runs (10 to 14 atoms): 72 to 110 s each on 16 vCPUs (AMD EPYC, Intel Xeon).", "CCSD(T) in a triple-zeta basis, and MP2 in a quadruple-zeta one, in our DFT code (4 atoms): 4 s on 4 vCPUs (AMD EPYC).", "PBE0-D3(BJ) single points of the two unrelaxed fragments, in our DFT code (10 atoms): 9 s on 4 vCPUs (AMD EPYC)."]}